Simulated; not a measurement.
{"formula": "In2UBr4Cl2", "space_group": "C2/m", "property": "magnetic ordering temperature, exchange couplings and magnons", "method": {"name": "r²SCAN+U (U = 1 eV on uranium) fit to collinear orders' energies, with a classical Monte Carlo", "program": "The DFT code and UppASD 6.0.2", "known_error": "Our tests had too few crystals with such spins to give its error."}, "notes": ["These values belong to the calculated collinear order, which may well not be the real one, and another order would have others.", "The couplings are from the energies of collinear orders, with the relaxed crystal held. 14 runs were made, in cells of up to 36 atoms. The k-meshes have 9 to 18 points.", "The Curie–Weiss temperature is much rougher than an ordering temperature, and can have the wrong sign where couplings compete.", "With the same couplings, quantum spins S would have mean-field and Curie–Weiss temperatures (S + 1)/S times as large as these classical ones.", "With a U the couplings and magnons may still be too strong. Classical spins order too low, which can hide that in the temperature.", "The remaining notes are on the crystal's structure and ground state.", "The ground state's moments on uranium are the spins alone, without the orbital moments that spin–orbit coupling brings. The real moments on uranium, and their order, may be quite different, or they may vanish.", "In our tests on UO₂, CeO₂ and CeF₃, the gap in r²SCAN+U was about 1 to 3 eV too narrow (against the measured gaps in Chen and Kaltsoyannis, J. Phys. Chem. C 126, 11426, 2022; Lukens et al., Chemical Science, 2023; and Itoh et al., Journal of Luminescence, 2009).", "With spin–orbit coupling a gap in r²SCAN+U is usually too narrow, so it needn't be nearer the real one than the gap without.", "r²SCAN+U can choose the wrong magnetic order, or give one to a crystal that really has none."], "caution": "Some of these results are doubtful; see the notes after them.", "values": {"curie_temperature_K": null}, "structure": {"cell": {"a": 12.882, "b": 7.694, "c": 6.551, "beta": 99.12}, "sites": [["In", "4i", 0.2994, 0, 0.7582], ["U", "2a", 0, 0, 0], ["Br", "8j", 0.1115, 0.252, 0.8111], ["Cl", "4i", 0.1492, 0, 0.3153]], "relaxed_in": "r²SCAN+U (U = 1 eV on uranium)", "starting_structure": "a calculated one from the Alexandria database"}, "ground_state": {"method": "r²SCAN+U", "program": "dft", "energy_above_hull_meV_per_atom": 76, "magnetic_order": "ferromagnetic", "kind_of_order_is_decided_in_this_method": false}, "notes_on_the_results": {"notes": ["Because of the f moments of U, none of the figures below is given as a value.", "They are fitted to E = −Σ J e·e over pairs of unit vectors, so a positive J favours parallel spins. There are 4 couplings, out to 9.3 Å, which take in those of longer bonds. The fit misses the energies by 0.00 meV per spin, where those energies span 0.11 meV per spin. The spins are U 2.0 μB, by the orders' net moments. Spin–orbit coupling is left out, and the functional describes the f moments of U badly, so what follows may be far from the truth.", "The chief couplings in meV, each with the first atom's number of such neighbours: U–U −0.02 (2 at 6.55 Å), +0.01 (4 at 7.50 Å), 0.00 (2 at 7.69 Å), +0.01 (4 at 9.26 Å).", "All of one atom's couplings add up to: U +0.07 meV.", "Cooled in UppASD, the model ends in a spiral with a period of about 31 Å, under 0.01 meV per spin below this order. That gain is 3.4% of the cooled state's energy. In that state the U–U pairs at 6.55 Å that are parallel in this order have a mean cosine of +0.31, and the U–U pairs at 7.50 Å that are parallel in this order have a mean cosine of +0.81. The gain is under twice what the fit misses its own energies by, so it doesn't show which state is really lower.", "In a classical Monte Carlo (UppASD) the cooled state orders at 0.15 K, against 0.26 K in mean field. That state isn't the collinear order that was calculated. The order's stiffness depends on distant couplings, which stand in for all longer ones, so the Monte Carlo's figure is rough. The Curie–Weiss temperature is +0.25 K for these classical spins.", "The remaining notes are on the crystal's structure and ground state.", "The magnetic order is undecided, since the lowest states are too close to rank with confidence.", "The gap depends on the order: in r²SCAN+U and on the same k-points, another state, with opposed spins and no net moment, has a gap that is 0.09 eV wider."]}, "run_times": {"this_property": ["r²SCAN+U single point, 8 runs (spin-polarised): from 29 s (18 atoms, 18 k-points) to 2.3 min (36 atoms, 12 k-points) on 16 vCPUs (Intel Xeon), summing to 8.8 min.", "r²SCAN+U single point, 6 runs (18 atoms, spin-polarised): from 87 s (16 k-points) to 2.2 min (18 k-points) on 4 vCPUs (Intel Xeon), summing to 11 min.", "UppASD, classical Heisenberg Monte Carlo temperature scan with the model's ground state (1 spin and 6 couplings per cell, supercells of some thousands of spins): 51 s on 16 vCPUs (AMD EPYC).", "Together these used 3.3 vCPU-hours."]}}